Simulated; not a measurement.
{"formula": "KInPaCl6", "space_group": "P-31c", "property": "refractive index and optical absorption", "method": {"name": "r²SCAN+rVV10 by independent particles, moved to HSE06's gap, without excitons, local fields, phonons or spin–orbit coupling", "program": "dft", "known_error": "We have no test on magnets, and in our tests on 54 other crystals with direct gaps over 1.2 eV, it missed the refractive index measured below the gap by 3% on average."}, "notes": ["Spin–orbit coupling, which is left out, splits a partly filled f shell, and may change the gap and this spectrum markedly.", "The onsets share the error of HSE06's gap. We have no test on such magnets, and in our tests on four magnetic dioxides of actinides HSE06 missed the measured gap by 0.3 eV on average.", "The remaining notes are on the crystal's structure and ground state.", "Few compounds of Pa have been made, so a missing competing phase is likelier than usual.", "A partly filled 5f shell has several states in r²SCAN, and a calculation can end in one that is up to 0.1 eV per atom above the lowest, with another gap and another ranking of the magnetic orders.", "r²SCAN puts the filled 5f levels of protactinium too high and the empty ones too low, so the real gap may be much wider than r²SCAN's, as it was by 1.5 to 2 eV in our tests of three dioxides.", "With spin–orbit coupling a gap in r²SCAN+rVV10 is usually too narrow, so it needn't be nearer the real one than the gap without.", "r²SCAN+rVV10 can choose the wrong magnetic order, or give one to a crystal that really has none."], "caution": "Some of these results are doubtful; see the notes after them.", "values": {"refractive_index_at_long_wavelengths": 1.71, "electronic_permittivity": 2.91, "refractive_index_at_589_nm": 1.74, "refractive_index_at_589_nm_by_polarisation": {"across c": 1.75, "along c": 1.72}, "birefringence_at_long_wavelengths": 0.027, "birefringence_at_589_nm": 0.028, "abbe_number": 34, "onset_of_direct_absorption_at_1_per_μm_eV": 4.69, "onset_above_band_gap_eV": 1.32, "onset_of_direct_absorption_at_10_per_μm_eV": 5.25, "direct_absorption_at_589_nm_per_μm": 0, "efficiency_of_an_ideal_solar_cell_0.5_μm_thick_by_direct_absorption_percent": 0.2}, "structure": {"cell": {"a": 7.672, "c": 11.839}, "sites": [["K", "2c", "1/3", "2/3", 0.25], ["In", "2b", 0, 0, 0], ["Pa", "2d", "2/3", "1/3", 0.25], ["Cl", "12i", 0.0451, 0.3827, 0.6241]], "relaxed_in": "r²SCAN+rVV10", "starting_structure": "a calculated one from the Alexandria database"}, "ground_state": {"method": "r²SCAN+rVV10", "program": "dft", "energy_above_hull_meV_per_atom": 32, "magnetic_order": "ferromagnetic", "kind_of_order_is_decided_in_this_method": false}, "notes_on_the_results": {"notes": ["Every transition is moved up by 2.08 eV, which makes the least direct gap 3.38 eV, as in HSE06. That is also its band gap, to within 0.02 eV.", "The transition across r²SCAN+rVV10's least direct gap, at M, is forbidden or nearly so: its Kane energy 2|p|²/m is under 0.01 eV. The first transition at that point whose mean Kane energy is 1 eV or more lies 2.81 eV higher.", "Direct absorption that is under 1 per μm, but can still matter in a thick piece, begins at the least direct gap of 3.38 eV.", "The polarisations' onsets lie close together: their spread, from where one reaches 1 per μm to where all do, is 0.02 eV.", "Up to 10 eV, the mean ε₂, smoothed by 0.1 eV, has peaks of 1.1 at 5.6 eV, 3.1 at 7.0 eV and 4.7 at 8.7 eV.", "The shift exceeds the gap that it corrects, so the strength of the absorption near the edge is uncertain. Where that absorption is strong, the index is uncertain too, even at long wavelengths. In a magnet one shift for all transitions is crude, and those within an ion's own shell, which colour many such crystals, are missing. With Pa, spin–orbit coupling could lower the edge by anything from almost nothing to about 1.2 eV, and no value from this spectrum is corrected for that. If p, d or f levels of Pa form a band edge, spin–orbit coupling mixes them, which can brighten a weak or forbidden transition, though not one that parity forbids. r²SCAN+rVV10 misplaces the f levels of Pa, so the transitions from or to them are unreliable.", "The remaining notes are on the crystal's structure and ground state.", "The ground state's moments on protactinium are the spins alone, without the orbital moments that spin–orbit coupling brings. The real moments on protactinium, and their order, may be quite different, or they may vanish.", "The magnetic order is undecided, since the lowest states are too close to rank with confidence. The spins lie 7.4 Å or more apart and hardly couple, so they would be paramagnetic at all but the lowest temperatures."]}, "run_times": {"this_property": ["HSE06 single point with band energies (18 atoms, 18 k-points, bands at 3 k-points, spin-polarised): 5.2 min on 16 vCPUs (Intel Xeon).", "HSE06 single point with band energies (18 atoms, 18 k-points, bands at 3 k-points, spin-polarised): 2.8 min on 32 vCPUs (AMD EPYC).", "PBEsol+U single point, 2 runs (18 atoms, 2×2×2 k-mesh, spin-polarised): 20 to 22 s each on 4 vCPUs.", "PBEsol+U search for the lowest filling of the orbitals (18 atoms, 2×2×2 k-mesh, spin-polarised, light settings): 19 s on 4 vCPUs (AMD EPYC).", "r²SCAN+rVV10 single point with independent-particle optics, 2 runs (18 atoms, 81 k-points, spin-polarised): 90 s (1 k-point for the optics, 54 empty bands) and 17 min (128 empty bands, k·p interpolation between the k-points) on 16 vCPUs (Intel Xeon).", "Together these used 7.8 vCPU-hours."]}}